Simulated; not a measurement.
{"formula": "ScMn6Al6", "space_group": "Imm2", "property": "altermagnetism and spin splitting", "method": {"name": "r²SCAN", "program": "dft", "known_error": "Its classing of a given order agreed with a second analysis for all 137 antiferromagnets in our tests, so it is as sure as the calculated order and structure."}, "notes": ["The remaining notes are on the crystal's structure and ground state.", "r²SCAN can give a metal moments that are too large, or that the real one lacks, and can choose the wrong order.", "r²SCAN's large moments on Mn made several metals' volumes over 5% too large in our tests."], "structure": {"cell": {"a": 8.653, "b": 8.92, "c": 5.079}, "sites": [["Sc", "2a", 0, 0, 0], ["Mn", "4c", 0.2384, 0, 0.4875], ["Mn", "8e", 0.2491, 0.2548, 0.7582], ["Al", "4c", 0.3388, 0, 0.9716], ["Al", "4d", 0, 0.1824, 0.5105], ["Al", "4d", 0, 0.3477, 0.0245]], "relaxed_in": "r²SCAN", "starting_structure": "a calculated one from the Alexandria database"}, "values": {"is_altermagnet": false, "largest_spin_moment_within_a_sphere_μB": 3.03, "best_other_order_less_best_altermagnet_meV_per_magnetic_atom": -41}, "ground_state": {"method": "r²SCAN", "program": "dft", "energy_above_hull_meV_per_atom": 51, "magnetic_order": "antiferromagnetic"}, "notes_on_the_results": {"notes": ["In the calculated order, spins are opposed in all of the Mn1–Mn2 pairs at 2.48 Å and in all of the Mn2–Mn2 pairs at 2.54 Å. An element's sites are numbered as they come in the structure. The real crystal's pattern can be another.", "It isn't an altermagnet, since a translation takes one spin's atoms to the other's, which makes the two spins' bands the same at every k-point. Of the orders that were searched, the best altermagnet lies 41 meV per Mn higher. That compares the best order of each sort on the structure and k-points of the search's rougher runs, and so leaves out what each gains by relaxing.", "The remaining notes are on the crystal's structure and ground state.", "The crystal's relaxation began in space group Immm with 13 atoms in the primitive cell, and didn't keep that symmetry."]}}